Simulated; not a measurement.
{"formula": "Na2In2SeS3", "space_group": "C2", "property": "relaxed structure and formation energy", "method": {"name": "r²SCAN+rVV10", "program": "dft"}, "notes": ["A learned potential took the relaxation's first steps, and DFT finished it. No distortion of lower symmetry was looked for, except any that an order of spins or orbitals brings, so the crystal may be unstable against one.", "The hull is built from a list of measured and predicted phases of these elements, in the same method. Most of those were relaxed by a learned potential and then loosely by DFT, which in a few left the potential's cell as it was.", "A label such as S1 counts that element's sites, in the structure's order.", "The formation energy is relative to bcc Na, fcc In, trigonal Se and orthorhombic S₈.", "Our list of phases has no other structure of this formula, so none was compared.", "The gap in r²SCAN+rVV10 is typically 20 to 30% too narrow, by our tests."], "values": {"formation_energy_eV_per_atom": -1.032, "energy_above_hull_meV_per_atom": 62, "cohesive_energy_eV_per_atom": 3.47, "band_gap_eV": 2.3, "gap_is_direct": true, "least_direct_gap_eV": 2.3, "density_g_per_cm3": 3.53, "volume_Å3_per_atom": 26.54, "magnetic_order": "none", "dimensions_of_bonding": 3, "is_polar": true, "nearest_neighbours_Å": {"In–S": 2.46, "In–Se": 2.58, "Na–S": 2.75}, "neighbours": {"Na": "3 S (1 at 2.75 and 2 at 2.77 Å) and 1 Se at 2.88 Å [NaS₃Se, with angles of 97 to 133°]", "In": "3 S (1 at 2.46 and 2 at 2.47 Å) and 1 Se at 2.58 Å [InS₃Se tetrahedron, angles 103 to 122°]", "Se": "2 In at 2.58 Å (110° apart) and 2 Na at 2.88 Å", "S1": "2 In at 2.46 Å (111° apart) and 2 Na at 2.75 Å", "S2": "2 In at 2.47 Å (111° apart) and 2 Na at 2.77 Å"}, "shortest_distances_of_other_pairs_Å": {"Na–Na": 3.97, "Na–In": 3.98}, "lowest_mixture_of_other_formulas": [{"formula": "NaInS2", "space_group": "R-3m", "share_of_atoms": 0.75, "formation_energy_eV_per_atom": -1.121, "structure_is_from": "the Materials Project"}, {"formula": "NaInSe2", "space_group": "R-3m", "share_of_atoms": 0.25, "formation_energy_eV_per_atom": -1.013, "structure_is_from": "the Materials Project"}], "energy_above_that_mixture_meV_per_atom": 62}, "measured": ["Measured on NaInS1.5Se0.5 (alloy, R-3m): band gap 2.89 eV (optical reflectance)."], "structure": {"cell": {"a": 11.666, "b": 6.586, "c": 6.65, "beta": 123.8}, "sites": [["Na", "4c", 0.1364, 0, 0.8763], ["In", "4c", 0.1269, 0.4844, 0.3811], ["Se", "2a", 0, 0.7098, 0], ["S", "2b", 0, 0.2723, 0.5], ["S", "4c", 0.2496, 0.2351, 0.2894]], "relaxed_in": "r²SCAN+rVV10", "before_relaxation": {"source": "a calculated one from the Open Quantum Materials Database", "space_group": "C2", "cell": {"a": 12.492, "b": 6.44, "c": 6.494, "beta": 120.15}, "sites": [["Na", "4c", 0.1322, 0, 0.8719], ["In", "4c", 0.127, 0.4826, 0.3813], ["Se", "2a", 0, 0.7081, 0], ["S", "2b", 0, 0.2708, 0.5], ["S", "4c", 0.25, 0.2333, 0.2892]]}}, "notes_on_the_results": {"notes": ["Through its 1 Se and 3 S, Na shares corners with 4 Na (Na–S/Se–Na 92 to 99°) and 8 In. Through its 1 Se and 3 S, In shares corners with 8 Na and 4 In (In–S/Se–In 110 to 111°).", "No moments survive from a start with parallel spins.", "The band gap is direct, at Γ."], "on_the_method": {"known_error": "On compounds with a large volume per atom in our tests, it missed measured formation enthalpies by 0.06 eV per atom and volumes by 1.7% on average. Its competing phases and elements may have used any of our builds. Put on one zero, their energies agreed within 0.13 meV per atom in nine of ten, but about one magnetic run in fifty ended in another state."}}, "run_times": {"relaxation_and_ground_state": ["The learned potential PET-MAD, first guess at the structure, which DFT may not use (8 atoms): 10 s on 4 vCPUs (AMD EPYC).", "r²SCAN+rVV10 single point, 2 runs (8 atoms): 22 s (48 k-points, spin-polarised) and 33 s (200 k-points) on 4 vCPUs (Intel Xeon).", "r²SCAN+rVV10 relaxation (8 atoms, 48 k-points, 7 steps): 14 s on 4 vCPUs (AMD EPYC).", "r²SCAN+rVV10 single point with band energies (8 atoms, 48 k-points, bands at 106 k-points): 11 s on 16 vCPUs (Intel Xeon).", "r²SCAN+rVV10 single point with band energies (8 atoms, 48 k-points, bands at 5 k-points): 14 s on 4 vCPUs (Intel Xeon).", "Together these used 9.1 vCPU-minutes."]}}